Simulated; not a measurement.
{"formula": "Cu2CoSnS4", "space_group": "I-42m", "property": "relaxed structure and ground state", "method": {"name": "PBE+U (U = 3.32 eV on Co)", "program": "dft", "in_general": "The crystal is relaxed with density functional theory in a plane-wave PAW code, using PBE+U, with spin. That is PBE, a GGA functional, with Dudarev's U of 2.4 eV on V, 2.8 eV on Cr, 3.9 eV on Mn, 3.5 eV on Fe, 3.32 eV on Co, 6.2 eV on Ni, 4.38 eV on Mo and 6.2 eV on W. DFT starts from a learned potential's guess (PET-MAD or PET-OMat) where that lies near the starting structure, and from the starting structure too where the guess goes far. A few collinear magnetic orders are tried wherever a moment survives, and the relaxation keeps the starting symmetry unless such an order, or an order of the orbitals, lowers it. All this is at 0 K, for perfectly ordered crystals, without zero-point energy, spin–orbit coupling or long-range dispersion forces. Each U acts on the metal's d orbitals, made orthogonal to its neighbours' orbitals. The values are those that Wang et al. use (2021, Sci. Rep. 11, 15496), but we refitted V's, Cr's and Fe's to measured enthalpies, since theirs act on other orbitals and are too strong on these. With a U the d electrons can settle in several states, so the DFT code searches for the lowest within the cell. Where its orbitals have less symmetry than the crystal, the atoms are free to follow.", "caveats": ["The U was chosen for oxides and halides. In our tests with r²SCAN and its own U on 17 magnetic insulators of Cr to Ni with S, Se or Te, the gaps missed the measured ones by 0.6 eV on average with that U, and by 0.7 without. Those of Cr and Mn stayed too narrow, and those of FePS₃, La₂Co₂O₃Se₂ and NiS₂ became about 1 eV too wide. It also gave gaps of about 1.5 eV to NiS, which is probably a metal (Panda et al., arXiv:1311.7443), and to FeS as it relaxed from NiS's structure, though its real form has 0.04 (quoted by Ricci and Bousquet, arXiv:1511.01327)."]}, "notes": ["The U was chosen for oxides and halides. In our tests with r²SCAN and its own U on 17 magnetic insulators of Cr to Ni with S, Se or Te, the gaps missed the measured ones by 0.6 eV on average with that U, and by 0.7 without. Those of Cr and Mn stayed too narrow, and those of FePS₃, La₂Co₂O₃Se₂ and NiS₂ became about 1 eV too wide. It also gave gaps of about 1.5 eV to NiS, which is probably a metal (Panda et al., arXiv:1311.7443), and to FeS as it relaxed from NiS's structure, though its real form has 0.04 (quoted by Ricci and Bousquet, arXiv:1511.01327)."], "caution": "Some of these results are doubtful; see the notes after them.", "structure": {"cell": {"a": 5.449, "c": 10.856}, "sites": [["Cu", "4d", 0, 0.5, 0.25], ["Co", "2a", 0, 0, 0], ["Sn", "2b", 0, 0, 0.5], ["S", "8i", 0.2392, 0.2392, 0.1329]], "relaxed_in": "PBE+U (U = 3.32 eV on Co)", "starting_structure": "a measured one from the Crystallography Open Database", "before_relaxation": {"space_group": "I-42m", "cell": {"a": 5.396, "c": 10.789}, "sites": [["Cu", "4d", 0, 0.5, 0.25], ["Co", "2a", 0, 0, 0], ["Sn", "2b", 0, 0, 0.5], ["S", "8i", 0.2421, 0.2421, 0.1332]]}}, "values": {"volume_Å3_per_atom": 20.15, "density_g_per_cm3": 4.46, "band_gap_eV": 0.38, "least_direct_gap_eV": 0.42, "magnetic_order": "antiferromagnetic", "net_spin_moment_μB_per_formula_unit": 0.0, "largest_atomic_spin_moment_μB": 2.36}, "measured": ["Measured at an unlisted temperature: a = 5.396 Å and c = 10.789 Å (Gulay et al., Journal of Alloys and Compounds 377, 306, 2004; COD 1533607). The relaxed volume is 2.6% larger. In the measured cell, the relaxed fractional coordinates put every atom within 0.03 Å of its measured place."], "notes_on_the_results": {"notes": ["Relaxed Cu₂CoSnS₄: space group I-42m, 8 atoms in the primitive cell, 20.15 Å³ per atom, 4.46 g/cm³", "Neighbours: Cu has 4 S at 2.31 Å [CuS₄ tetrahedron]. Co has 4 S at 2.34 Å [CoS₄ tetrahedron, angles 104 to 112°]. Sn has 4 S at 2.47 Å [SnS₄ tetrahedron]. S has 2 Cu at 2.31 Å, 1 Co at 2.34 Å and 1 Sn at 2.47 Å. The shortest Cu–Co distance is 3.85 Å, Cu–Sn 3.85 Å, Cu–Cu 3.85 Å and Co–Sn 3.85 Å.", "Formation energy: not given, since in PBE+U it is measured from an energy of Co fitted to oxides and halides, which may not hold here. In our tests in r²SCAN+U such fitted energies put FeS₂, MoS₂, VN, WC and NiAl 0.3 to 0.6 eV per atom above their measured enthalpies.", "Energy above competing phases: not given, for the same reason.", "Magnetism: antiferromagnetic, with no net moment. Spins are opposed in half of the Co–Co pairs at 5.45 Å and in half at 6.66 Å. The spins form alternating (101) layers, 4.9 Å apart. The moments within atomic spheres, whose radii are about 0.4 of each atom's shortest bond and so grow with it, are Co ±2.36, S ±0.03 μB.", "This is the lowest state found from five collinear starts. On the structure relaxed from parallel spins, rougher runs with fewer k-points give the states these energies in meV per Co, by the share of Co–Co pairs that are opposed: this order (half at 5.45 Å and half at 6.66 Å), −17.9; none at 5.45 Å and all at 6.66 Å, −12.9; all at 5.45 Å and half at 6.66 Å, −10.2; parallel, 0. With the full k-points, and relaxed only where that promised a gain, this state lies 17.3 meV per Co below parallel spins. This order promised next to none, so its structure is the one to which the parallel start relaxed. The list leaves out the state without moments, which lies at +2141. In the list, the state at 0 is a metal.", "Occupations of the d shells' natural orbitals, out of 1 for each spin, with U = 3.32 eV on Co: Co, majority 0.99 × 5 and minority 0.99, 0.97, 0.19 × 2, 0.18.", "These electrons may settle in several states, and this is the lowest that a search found in this cell.", "Band gap (PBE+U): 0.38 eV, indirect. The least direct gap is 0.42 eV. That is in the zone of the magnetic cell, which is twice as large as the crystal's primitive cell and folds its bands."], "on_the_method": {"caveats": ["Formation energy: not given, since in PBE+U it is measured from an energy of Co fitted to oxides and halides, which may not hold here. In our tests in r²SCAN+U such fitted energies put FeS₂, MoS₂, VN, WC and NiAl 0.3 to 0.6 eV per atom above their measured enthalpies."]}}, "run_times": {"this_calculation": ["PBE+U single point, 10 runs (spin-polarised): from 5 s (8 atoms, 75 k-points) to 37 s (16 atoms, 128 k-points, light settings) on 4 vCPUs, summing to 3.2 min.", "PBE+U single point, 3 runs (16 atoms, spin-polarised): from 22 s (128 k-points, light settings) to 30 s (300 k-points) on 16 vCPUs, summing to 76 s.", "PBE+U search for the lowest filling of the orbitals, 2 runs (spin-polarised, light settings): 6 s (8 atoms, 16 k-points) and 30 s (16 atoms, 15 k-points) on 4 vCPUs.", "PBE+U relaxation (8 atoms, 245 k-points, spin-polarised, 6 steps): 19 s on 4 vCPUs (AMD EPYC).", "PBE+U single point (8 atoms, 200 k-points, light settings): 7 s on 4 vCPUs (AMD EPYC).", "PBE+U single point with band energies, 2 runs (16 atoms, 300 k-points, spin-polarised): 40 s (bands at 22 k-points) and 2.0 min (bands at 142 k-points) on 16 vCPUs (Intel Xeon).", "Together these used 80 vCPU-minutes."]}}